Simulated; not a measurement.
{"formula": "NaYb(CO3)2", "space_group": "Pmc2_1", "property": "band gap", "method": {"name": "HSE06, without phonons or spin–orbit coupling", "program": "dft", "known_error": "We have no test on such magnets, and in our tests on 44 magnetic insulators of 3d metals HSE06 missed the measured gap by 0.7 eV on average."}, "notes": ["Whether the gap is direct is judged in the zone of the magnetic cell, which is twice as large as the crystal's primitive cell and folds its bands.", "Spin–orbit coupling, which is left out, splits a partly filled f shell, and may change this gap markedly.", "The remaining notes are on the crystal's structure and ground state.", "r²SCAN binds trivalent Yb too weakly, by about 0.6 eV for each Yb atom beyond its usual error, and divalent YbCl₂ by 0.4, in our tests against measurement. It also puts Yb's filled 4f levels too high, which narrows the gap of a compound of divalent Yb or closes it.", "r²SCAN can choose the wrong magnetic order, or give one to a crystal that really has none."], "caution": "The crystal's structure or ground state is in some doubt; see the notes after the results.", "values": {"band_gap_eV": 3.25, "gap_type": "direct", "least_direct_gap_eV": 3.25, "band_gap_with_spin_orbit_eV": null, "sizes_of_the_largest_moments_within_atomic_spheres_μB": {"Yb": 0.98}}, "structure": {"cell": {"a": 5.051, "b": 6.285, "c": 6.746}, "sites": [["Na", "2a", 0, 0.0341, 0], ["Yb", "2b", 0.5, 0.3612, 0.3075], ["C", "2a", 0, 0.4771, 0.9771], ["C", "2b", 0.5, 0.0792, 0.7155], ["O", "2a", 0, 0.3422, 0.3932], ["O", "2b", 0.5, 0.2658, 0.6374], ["O", "4c", 0.2251, 0.3862, 0.0115], ["O", "4c", 0.2869, 0.0213, 0.2538]], "relaxed_in": "r²SCAN", "starting_structure": "a guess, made by putting other elements into another crystal's structure, and relaxing or resizing it with learned potentials"}, "ground_state": {"method": "r²SCAN", "program": "dft", "energy_above_hull_meV_per_atom": 31, "band_gap_eV": 0.43, "band_gap_with_spin_orbit_eV": 0.4, "magnetic_order": "antiferromagnetic"}, "notes_on_the_results": {"notes": ["HSE06 with spin–orbit coupling isn't set up here for magnets. The change that the coupling makes in r²SCAN would leave a gap of 3.22 eV, but what it does to this partly filled shell there needn't hold in HSE06.", "The remaining notes are on the crystal's structure and ground state.", "The crystal lies 31 meV per atom above another structure of this formula, one from our own calculations in space group R-3.", "The ground state's band edges weren't searched for again with spin–orbit coupling, so its gap with that may be too wide."]}, "run_times": {"this_property": ["HSE06 single point with band energies (40 atoms, 18 k-points, bands at 8 k-points, spin-polarised): 25 min on 16 vCPUs (Intel Xeon)."]}}